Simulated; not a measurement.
{"formula": "GeSi", "space_group": "F-43m", "property": "a dopant's or impurity's charge states, levels and formation energy", "of": {"defect": "Ca on Si's site"}, "series": ["Guests on Si's site in GeSi (F-43m)", "Ca on Si's site in different crystals"], "results": {"r²SCAN": {"method": {"name": "r²SCAN supercell at one k-point, searched from several starting structures in PBEsol, corrected for its size, and set against HSE06's band edges, with the energies of the states that are stable or nearly so from a larger supercell of 128 atoms at four k-points", "program": "VASP 6.6.1 for the supercells and the alignment of the band edges, and our DFT code for the host's permittivities, gap in HSE06 and competing phases, with our own scripts for the search, the relaxations and the size correction", "known_error": "As it's run here, against 16 measured levels of s and p elements on a site (12 in Si or Ge), this method was 0.09 eV off on average, or 7% of the gap (34% at worst), where guessing mid-gap is 31% off. That passed our mark. It gave no value for 2 more. The tests of the method as it's run here weren't blind: the calculation, and our rules for which values count, were refined after results on those cases had been seen, though nothing was fitted to them. Formation energies were checked only for 8 interstitial 3d metals in Si, and were 0.43 eV (16%) from measured ones on average, and mostly too low.", "formation_energies": "They are VASP's, all lowered by 0.02 eV, which is our DFT code's difference from it on single points at a charge of −1, each with its own elements. That is because VASP's PAW files here are lighter."}, "values": {"host_band_gap_in_HSE06_eV": 1.09, "stable_charges": [1, 0, -1, -2], "transition_levels": [{"charges": "+1/0", "above_valence_band_eV": 0.24, "below_conduction_band_eV": 0.85}, {"charges": "0/-1", "above_valence_band_eV": 0.54}, {"charges": "-1/-2", "above_valence_band_eV": 0.72, "below_conduction_band_eV": 0.37}], "formation_energy_with_fermi_level_at_valence_band_top_eV": {"+1": 3.66, "0": 3.9, "-1": 4.45, "-2": 5.17}, "formation_energy_with_fermi_level_in_mid_gap_eV": 3.9, "growth_for_these_energies": {"favours_the_defect": "most", "chemical_potentials_from_elements_at_0_K_eV": {"Ca": -1.65, "Si": 0.0}, "in_equilibrium_with": ["the phases into which the crystal would decompose, in its place", "elemental Ge", "elemental Si", "solid CaGe₂ from the Materials Project"]}, "unpaired_electrons": {"+1": 1, "0": 0, "-1": 1, "-2": 0}}, "bader_charges": {"method": "Bader's partition of r²SCAN's density in our DFT code, on VASP's structures and spins, in units of e. They are usually much smaller than formal charges.", "by_the_cell's_charge": {"+1": {"guest": 1.34, "atom_that_it_replaces": 0.34, "nearest_neighbours": [{"element": "Ge", "count": 4, "mean_charge": -0.53, "in_the_perfect_crystal": -0.34}, {"element": "Si", "count": 4, "mean_charge": 0.24, "in_the_perfect_crystal": 0.34}]}, "0": {"guest": 1.3, "atom_that_it_replaces": 0.34, "nearest_neighbours": [{"element": "Ge", "count": 4, "mean_charge": -0.58, "in_the_perfect_crystal": -0.34}]}, "−1": {"guest": 1.33, "atom_that_it_replaces": 0.34, "nearest_neighbours": [{"element": "Ge", "count": 4, "mean_charge": -0.48, "in_the_perfect_crystal": -0.34}, {"element": "Si", "count": 2, "mean_charge": 0.11, "in_the_perfect_crystal": 0.34}]}, "−2": {"guest": 1.33, "atom_that_it_replaces": 0.34, "nearest_neighbours": [{"element": "Ge", "count": 4, "mean_charge": -0.43, "in_the_perfect_crystal": -0.34}, {"element": "Si", "count": 3, "mean_charge": 0.04, "in_the_perfect_crystal": 0.34}]}}}, "second_code": {"method": "Our DFT code repeated the stable states in r²SCAN as single points on VASP's structures and spins, with its own PAW files and its own energies of the elements. It then searched each for a lower electronic state, with the spin free and the atoms held. The structures, the band edges, any change in a larger supercell and any hydrogen-like estimate are taken from the first calculation, so those aren't checked.", "levels_above_valence_band": {"(+1/0)": {"VASP_eV": 0.24, "dft_eV": 0.23, "difference_as_percent_of_the_gap": -0.9}, "(0/−1)": {"VASP_eV": 0.54, "dft_eV": 0.54, "difference_as_percent_of_the_gap": -0.3}, "(−1/−2)": {"VASP_eV": 0.72, "dft_eV": 0.72, "difference_as_percent_of_the_gap": -0.3}}, "formation_energy_from_the_elements_in_mid_gap": {"VASP_eV": 2.27, "dft_eV": 2.25, "difference_as_percent": -1.0}, "search_by_charge": {"+1": "It found no state more than 0.05 eV lower.", "0": "It found no state more than 0.05 eV lower.", "−1": "It found no state more than 0.05 eV lower.", "−2": "It found no state more than 0.05 eV lower."}}, "g0w0": {"method": "Our DFT code ran G₀W₀ from r²SCAN, without spin–orbit coupling, on the host's own cell, with a k-mesh of 4×4×4, and on the defect's closed shells, with the supercell's 54 sites and one k-point. A closed shell's quasiparticle gives the level with the atoms held, and our own code corrects that for the cell's size, taking its charge as a point. VASP's energy of the relaxation that follows is added where an electron leaves, and subtracted where one arrives. A level that takes several electrons at once is the mean of its steps. These levels weren't converged in the cell's size or checked against measurements, and a d or f level can depend strongly on the functional from which G₀W₀ starts.", "host's_gap_eV": 1.18, "levels": {"(0/−1)": {"r²SCAN's_level_as_percent_of_HSE06's_gap": 50, "G₀W₀'s_level_above_its_valence_band_eV": 0.66, "as_percent_of_its_gap": 56, "steps": [{"from_charge": 0, "to_charge": -1, "G₀W₀'s_level_with_the_atoms_held_eV": 1.32, "r²SCAN's_relaxation_energy_eV": 0.28, "change_in_a_larger_supercell_eV": -0.38}]}, "(−1/−2)": {"r²SCAN's_level_as_percent_of_HSE06's_gap": 66, "G₀W₀'s_level_above_its_valence_band_eV": 0.78, "as_percent_of_its_gap": 66, "steps": [{"from_charge": -2, "to_charge": -1, "G₀W₀'s_level_with_the_atoms_held_eV": 0.72, "r²SCAN's_relaxation_energy_eV": 0.26, "change_in_a_larger_supercell_eV": -0.19}]}}}}, "HSE06": {"method": {"name": "HSE06 supercell at one k-point, with the atoms relaxed from where r²SCAN left them after a search in PBEsol, and corrected for its size, with r²SCAN's changes of energy in a larger supercell of 128 atoms at four k-points", "program": "Our DFT code, after the semilocal runs in VASP 6.6.1, with our own scripts for the search, the relaxations and the size correction", "known_error": "As it's run here, against 18 measured levels of s and p elements on a site (13 in Si or Ge), this method was 0.08 eV off on average, or 9% of the gap (36% at worst), and mostly too high, where guessing mid-gap is 32% off. That passed our mark. The tests of the method as it's run here weren't blind: the calculation, and our rules for which values count, were refined after results on those cases had been seen, though nothing was fitted to them."}, "values": {"host_band_gap_eV": 1.09, "stable_charges": [1, 0, -1, -2], "transition_levels": [{"charges": "+1/0", "above_valence_band_eV": 0.22, "below_conduction_band_eV": 0.87}, {"charges": "0/-1", "above_valence_band_eV": 0.47, "below_conduction_band_eV": 0.62}, {"charges": "-1/-2", "above_valence_band_eV": 0.62, "below_conduction_band_eV": 0.48}], "capture_of_a_carrier": {"check_of_the_relaxation_energy": {"method": "r²SCAN in VASP, on its own structures, corrected for each cell's size", "in_the_first_supercell_at_one_k_point_eV": 0.25, "in_128_atoms_with_four_k_points_eV": 0.05, "note": "With those four the defect's level is a partly filled band, which can hide a real Jahn–Teller distortion, so that cell's value may itself be too low."}, "doubt": "In r²SCAN a larger supercell with four k-points makes the relaxation energy 80% lower. With those four the defect's level is a partly filled band, which can hide a real Jahn–Teller distortion, so that cell's value may itself be too low. Neither cell's value is known to be right. This capture's own is the first cell's, so it and the distance, Huang–Rhys factor, barrier and emission that go with it can't be trusted. The zero-phonon line doesn't depend on it.", "charge_before": -2, "captures": "hole", "zero_phonon_line_eV": 0.62, "relaxation_energy_eV": 0.25, "mean_phonon_energy_meV": 18, "huang_rhys_factor": null, "classical_barrier_to_nonradiative_capture_eV": null, "emission_peak_if_radiative_eV": null, "emission_width_at_300_K_eV": null}}}, "DD-RSH-CAM": {"method": {"name": "DD-RSH-CAM supercell at one k-point, with the atoms relaxed from where r²SCAN left them after a search in PBEsol, and corrected for its size, with r²SCAN's changes of energy in a larger supercell of 128 atoms at four k-points", "program": "Our DFT code, after the semilocal runs in VASP 6.6.1, with our own scripts for the search, the relaxations and the size correction", "known_error": "As it's run here, against 16 measured levels of s and p elements on a site (13 in Si or Ge), this method was 0.10 eV off on average, or 10% of the gap (42% at worst), and mostly too high, where guessing mid-gap is 31% off. That passed our mark. It gave no value for 2 more. The tests of the method as it's run here weren't blind: the calculation, and our rules for which values count, were refined after results on those cases had been seen, though nothing was fitted to them."}, "values": {"host_band_gap_eV": 1.01, "stable_charges": [1, 0, -1, -2], "transition_levels": [{"charges": "+1/0", "above_valence_band_eV": 0.21, "below_conduction_band_eV": 0.8}, {"charges": "0/-1", "above_valence_band_eV": 0.44}, {"charges": "-1/-2", "above_valence_band_eV": 0.59, "below_conduction_band_eV": 0.42}]}}}, "formation_energy_from_the_elements_in_mid_gap": {"about": "The guest comes from its element at 0 K, and any atom that it replaces returns to its own, so no compound limits their chemical potentials. The Fermi level is in the middle of HSE06's gap, and each method has its own lowest charge there. The elements have r²SCAN's structures and magnetic orders in each method, but for weak moments and moves worth under 0.05 eV, and any change that r²SCAN found in a larger supercell is added in each. Unless it's noted otherwise, the r²SCAN and rev-vdW-DF2 values are VASP's, shifted by our DFT code's difference from it on single points in r²SCAN. The HSE06 value comes from the same code and supercells as its levels, with no dispersion forces. The rev-vdW-DF2 value comes from single points in VASP on r²SCAN's structures and spins, at each charge within 0.5 eV of the lowest in r²SCAN. HSE06's and rev-vdW-DF2's formation energies haven't been checked against measurements.", "r²SCAN": {"program": "VASP, shifted towards our DFT code", "charge": -1, "energy_eV": 2.25}, "HSE06": {"program": "our DFT code", "charge": -1, "energy_eV": 2.55, "by_charge_with_fermi_level_at_valence_band_top_eV": {"+1": 2.41, "0": 2.62, "−1": 3.1, "−2": 3.71}}, "rev-vdW-DF2": {"program": "VASP, shifted towards our DFT code", "charge": -1, "energy_eV": 1.73}, "agreement": {"on_the_sign": "they agree", "spread_eV": 0.82, "spread_as_percent_of_the_mean_size": 38}}, "explaining_quantities": {"about": "These are for the first supercell, and the charges that came out stable, except those whose energy is only an estimate. Each functional relaxes from the last one's structure, and stops once it's predicted to gain under 8 meV more (16 in r²SCAN, after its first step), so distances may be a few hundredths of an Å off its own minimum, or still the last one's. One k-point can split bonds that should be equal, by as much as 6% for a soft centre in a narrow gap, and so a splitting of that size doesn't show a real distortion. A guest's move off its site may be false too. Orbitals are Kohn–Sham ones at the supercell's one k-point, which misses the band edges, and count from that functional's own valence-band top with no correction for the cell's charge, so they aren't transition levels. The nearest atoms needn't all be bonded.", "host_band_edges_on_r²SCAN's_structure_with_the_mean_potentials_aligned": {"r²SCAN": {"valence_band_top_eV": 0.0, "conduction_band_bottom_eV": 0.78}, "HSE06": {"valence_band_top_eV": -0.21, "conduction_band_bottom_eV": 0.89}}, "host_static_permittivity_in_r²SCAN_principal_values": [13.0, 13.0, 13.0], "r²SCAN": {"moments_and_shares": "within VASP's atomic spheres", "nearest_atoms_of_the_replaced_atom_Å": {"Ge": [2.4, 2.4, 2.41, 2.4]}, "by_charge": {"+1": {"nearest_atoms_Å": {"Ge": [2.72, 2.72, 2.96, 2.98], "Si": [3.29, 3.29, 3.3, 3.3]}, "guest_off_its_site_Å": 1.22, "largest_move_of_a_host_atom_Å": 0.79, "the_cell's_moment_μB": 1, "moment_on_the_guest_μB": 0.07, "highest_filled_orbital": {"eV": -0.18, "percent_on_the_guest": 10}, "lowest_empty_orbital": {"eV": 0.11, "percent_on_the_guest": 12}}, "0": {"nearest_atoms_Å": {"Ge": [2.69, 2.69, 2.89, 2.89], "Si": [3.31, 3.31, 3.32, 3.32]}, "largest_move_of_a_host_atom_Å": 0.74, "the_cell's_moment_μB": 0, "highest_filled_orbital": {"eV": -0.04, "percent_on_the_guest": 12}, "lowest_empty_orbital": {"eV": 0.9, "percent_on_the_guest": 4}}, "-1": {"nearest_atoms_Å": {"Ge": [2.73, 2.78, 2.86, 2.86], "Si": [3.16, 3.17]}, "guest_off_its_site_Å": 1.12, "largest_move_of_a_host_atom_Å": 1.3, "the_cell's_moment_μB": 1, "moment_on_the_guest_μB": 0.03, "highest_filled_orbital": {"eV": 0.32, "percent_on_the_guest": 5}, "lowest_empty_orbital": {"eV": 0.65, "percent_on_the_guest": 5}}, "-2": {"nearest_atoms_Å": {"Ge": [2.76, 2.81, 2.81, 2.82], "Si": [3.12, 3.16, 3.23]}, "largest_move_of_a_host_atom_Å": 1.52, "the_cell's_moment_μB": 0, "highest_filled_orbital": {"eV": 0.14, "percent_on_the_guest": 5}, "lowest_empty_orbital": {"eV": 1.25, "percent_on_the_guest": 2}}}}, "HSE06": {"moments_and_shares": "Hirshfeld's and Voronoi's, in our DFT code", "nearest_atoms_of_the_replaced_atom_Å": {"Ge": [2.4, 2.4, 2.41, 2.4]}, "by_charge": {"+1": {"nearest_atoms_Å": {"Ge": [2.73, 2.73, 2.94, 2.96], "Si": [3.3, 3.3, 3.31, 3.31]}, "guest_off_its_site_Å": 1.18, "largest_move_of_a_host_atom_Å": 0.78, "the_cell's_moment_μB": 1, "moment_on_the_guest_μB": 0.13, "highest_filled_orbital": {"eV": -0.19, "percent_on_the_guest": 10}, "lowest_empty_orbital": {"eV": 0.39, "percent_on_the_guest": 10}}, "0": {"nearest_atoms_Å": {"Ge": [2.7, 2.7, 2.89, 2.89], "Si": [3.32, 3.32, 3.32, 3.32]}, "largest_move_of_a_host_atom_Å": 0.75, "the_cell's_moment_μB": 0, "highest_filled_orbital": {"eV": 0.02, "percent_on_the_guest": 10}, "lowest_empty_orbital": {"eV": 1.21, "percent_on_the_guest": 5}}, "-1": {"nearest_atoms_Å": {"Ge": [2.72, 2.76, 2.85, 2.86], "Si": [3.16, 3.18]}, "guest_off_its_site_Å": 1.12, "largest_move_of_a_host_atom_Å": 1.29, "the_cell's_moment_μB": 1, "moment_on_the_guest_μB": 0.06, "highest_filled_orbital": {"eV": 0.32, "percent_on_the_guest": 5}, "lowest_empty_orbital": {"eV": 0.92, "percent_on_the_guest": 5}}, "-2": {"nearest_atoms_Å": {"Ge": [2.77, 2.8, 2.81, 2.83], "Si": [3.12, 3.15, 3.22]}, "largest_move_of_a_host_atom_Å": 1.52, "the_cell's_moment_μB": 0, "highest_filled_orbital": {"eV": 0.11, "percent_on_the_guest": 4}, "lowest_empty_orbital": {"eV": 1.58, "percent_on_the_guest": 1}}}}, "DD-RSH-CAM": {"moments_and_shares": "Hirshfeld's and Voronoi's, in our DFT code", "nearest_atoms_of_the_replaced_atom_Å": {"Ge": [2.4, 2.4, 2.41, 2.4]}, "by_charge": {"+1": {"nearest_atoms_Å": {"Ge": [2.74, 2.74, 2.93, 2.96], "Si": [3.28, 3.29, 3.29, 3.29]}, "guest_off_its_site_Å": 1.2, "largest_move_of_a_host_atom_Å": 0.79, "the_cell's_moment_μB": 1, "moment_on_the_guest_μB": 0.12, "highest_filled_orbital": {"eV": -0.19, "percent_on_the_guest": 9}, "lowest_empty_orbital": {"eV": 0.38, "percent_on_the_guest": 10}}, "0": {"nearest_atoms_Å": {"Ge": [2.71, 2.71, 2.89, 2.89], "Si": [3.31, 3.31, 3.31, 3.31]}, "largest_move_of_a_host_atom_Å": 0.76, "the_cell's_moment_μB": 0, "highest_filled_orbital": {"eV": 0.0, "percent_on_the_guest": 10}, "lowest_empty_orbital": {"eV": 1.19, "percent_on_the_guest": 4}}, "-1": {"nearest_atoms_Å": {"Ge": [2.73, 2.77, 2.86, 2.87], "Si": [3.14, 3.15]}, "guest_off_its_site_Å": 1.15, "largest_move_of_a_host_atom_Å": 1.31, "the_cell's_moment_μB": 1, "moment_on_the_guest_μB": 0.06, "highest_filled_orbital": {"eV": 0.31, "percent_on_the_guest": 5}, "lowest_empty_orbital": {"eV": 0.9, "percent_on_the_guest": 5}}, "-2": {"nearest_atoms_Å": {"Ge": [2.77, 2.8, 2.81, 2.83], "Si": [3.09, 3.13, 3.2]}, "largest_move_of_a_host_atom_Å": 1.54, "the_cell's_moment_μB": 0, "highest_filled_orbital": {"eV": 0.08, "percent_on_the_guest": 5}, "lowest_empty_orbital": {"eV": 1.49, "percent_on_the_guest": 1}}}}}, "structure": {"host": {"relaxed_in": "r²SCAN", "relaxed_by": "our DFT code", "cell": {"a": 5.547}, "sites": [["Ge", "4a", 0, 0, 0], ["Si", "4c", 0.25, 0.25, 0.25]], "starting_structure": "a calculated one from the Materials Project"}, "defect_in_r²SCAN": {"supercell_vectors_Å": [[-8.32, 0.0, 8.32], [0.0, 8.32, 8.32], [-8.32, 8.32, 0.0]], "the_16_nearest_atoms_from_the_guest_by_charge_Å": {"+1": [["Ge", -1.9, 0.47, 1.89], ["Ge", 1.89, 0.47, -1.91], ["Ge", 1.18, -2.45, 1.18], ["Ge", -1.19, -2.46, -1.2], ["Si", 2.88, 1.58, -0.03], ["Si", -0.03, 1.58, 2.88], ["Si", -2.89, 1.59, 0.02], ["Si", 0.02, 1.59, -2.89], ["Ge", 1.34, 2.87, 1.34], ["Ge", -1.35, 2.87, -1.35], ["Si", 2.7, -1.29, 2.7], ["Si", -2.71, -1.29, -2.71], ["Si", 2.87, -1.37, -2.87], ["Si", -2.88, -1.37, 2.88], ["Si", -0.01, 4.33, 0.0], ["Ge", 4.16, 0.12, 1.39]], "0": [["Ge", -1.87, 0.48, 1.87], ["Ge", 1.87, 0.49, -1.88], ["Ge", -1.2, -2.35, -1.19], ["Ge", 1.18, -2.36, 1.19], ["Si", 2.88, 1.64, -0.04], ["Si", 0.03, 1.63, -2.88], ["Si", -0.05, 1.63, 2.89], ["Si", -2.89, 1.63, 0.03], ["Ge", 1.34, 2.91, 1.35], ["Ge", -1.36, 2.91, -1.35], ["Si", 2.7, -1.25, 2.71], ["Si", -2.72, -1.25, -2.71], ["Si", 2.86, -1.32, -2.86], ["Si", -2.87, -1.32, 2.86], ["Si", -0.01, 4.37, 0.0], ["Ge", 4.15, 0.18, 1.4]], "-1": [["Ge", 1.93, 0.37, -1.89], ["Ge", -1.8, 1.07, 1.83], ["Ge", -0.89, -2.26, -1.51], ["Ge", 1.53, -2.24, 0.91], ["Si", -2.53, 1.86, -0.34], ["Si", 0.37, 1.86, 2.55], ["Si", -2.4, -1.15, 2.42], ["Si", 0.4, 1.74, -3.13], ["Si", 3.17, 1.74, -0.37], ["Ge", -0.99, 3.11, -1.72], ["Ge", 1.75, 3.11, 1.02], ["Si", -2.37, -1.1, -3.04], ["Si", 3.06, -1.1, 2.39], ["Ge", -3.79, 0.34, -1.73], ["Ge", 1.75, 0.34, 3.82], ["Si", -2.37, -3.77, -0.38]], "-2": [["Ge", 1.96, 0.56, -1.87], ["Ge", -0.64, -2.06, -1.79], ["Ge", -1.63, 1.53, 1.7], ["Ge", 1.84, -2.03, 0.68], ["Si", -2.21, 2.12, -0.6], ["Si", 0.67, 2.11, 2.25], ["Si", -2.19, -0.79, 2.24], ["Si", 0.7, 2.0, -3.32], ["Si", -2.1, -0.83, -3.28], ["Si", 3.4, 2.01, -0.63], ["Ge", -0.73, 3.4, -1.98], ["Ge", 2.05, 3.41, 0.78], ["Si", 3.34, -0.83, 2.15], ["Ge", -3.51, 0.62, -1.96], ["Ge", 2.02, 0.62, 3.57], ["Si", -2.12, -3.52, -0.61]]}}}, "notes": {"on all the methods": ["Charges from +2 to −2 were calculated, in a supercell of 54 atoms whose images lie 11.8 Å apart. There, at one mean-value k-point, away from Γ, VASP relaxed 85 defect structures with PBEsol, and then, with r²SCAN, the best at each charge that the defect held. A relaxation stops, often at its first step in the second functional, once it is predicted to gain under 4 meV more in the first or 8 meV in the second (16 after its first step), and that gain is counted. One that runs out of steps may have up to 50 meV left. The size correction (after Kumagai and Oba) uses a static permittivity of 13.0. Of the structures in PBEsol, 60 began from random distortions, at charges of +2, +1, 0, −1 and −2. Where PBEsol left other forms near the best there, the lowest few were relaxed in r²SCAN too. Last, seven in PBEsol began from the best structure of a nearby charge. That stage found no clearly lower state that is counted. Since the first supercell's size can decide between close structures, four more of them, at charges of +2, +1 and −1, were relaxed in r²SCAN in a larger one too. No clearly lower state came of that.", "This Ca has no valence electron left to give once the defect's charge is −2, so at 0 the further holes are on the host's atoms.", "At a charge of +1 and 0 the larger supercell changed the energy by far more than is usual, so the two cells may have relaxed to different structures, and the energies and levels there are less sure.", "Only the nearest neighbours are listed, so longer bonds may be left out.", "Every value leaves out spin–orbit coupling, which in r²SCAN narrows the host's gap by 0.06 eV (7%).", "The host was relaxed with its symmetry kept. On a coarser k-mesh that both codes took, VASP's gap with the supercell's PAW files differs from our DFT code's in HSE06 by +0.009 eV (+0.9%), and in DD-RSH-CAM by +0.058 eV (+5.8%). The conduction-band bottom is set by our DFT code's gap, so depths below it from VASP's cells would change by as much against VASP's own.", "DD-RSH-CAM's share of exact exchange comes from the electronic permittivity in r²SCAN, and wasn't made self-consistent. Fitted to the screening in the random-phase approximation on r²SCAN's bands, its inverse range is 1.22 Å⁻¹.", "The search can still miss a lower structure. In 91 settled defects of a random sample, twelve further random starting structures at each charge that they held lowered the least energy at some Fermi level by over 0.1 eV in 11, in r²SCAN's first supercell. The median of those falls was 0.4 eV (17% of the gap), and the largest 1.9 eV. Counting unstable charges too, 27 of 424 states fell by over 0.1 eV. This record's values include no such further random structures.", "To scale any error here, 0.1 eV is 9.1% of this crystal's gap in HSE06. The tests and other runs of ours that the methods' notes cite mostly used earlier builds of the programs."], "on r²SCAN": ["Aligned by the mean electrostatic potential, HSE06's valence-band top lies 0.21 eV below r²SCAN's, and its conduction-band bottom 0.11 eV above r²SCAN's, whose gap is 0.78 eV with the supercell's settings. Unless it is said below, a deep level stays put while those edges move, so its depth changes by that edge's shift.", "With r²SCAN, VASP also relaxed the states that are stable or nearly so in a larger supercell, of 128 atoms whose images lie 15.7 Å apart, and corrected them likewise. That changed their energies by +0.50 eV at +2, +0.69 eV at +1, +0.81 eV at 0, +0.43 eV at −1 and +0.24 eV at −2. In that cell they and the perfect crystal were last relaxed with four k-points in place of one, which by itself changed their energies by up to 0.38 eV. The results include those changes, while the structures and the relaxation that follows a capture are the first cell's. Any other charge takes the change of the nearest one that was repeated. Counting from the valence-band top, the first cell alone gave (+1/0) at 0.12 eV; (0/−2) at 0.92 eV. A still larger cell might move (+1/0), (0/−1), (−1/−2) and the formation energy by up to as much again, either way.", "At a charge of −2, it has 4 Ge at 2.76 to 2.82 Å and 3 Si at 3.12 to 3.23 Å, where Si had 4 Ge at 2.40 Å, and lies 1.1 Å off the site, and one Ge atom has moved 1.5 Å away from the defect's site. At a charge of −1, with one unpaired electron and 40% of the atoms' spin on two Ge, it has 4 Ge at 2.73 to 2.86 Å and 2 Si at 3.17 Å, where Si had 4 Ge at 2.40 Å, and lies 1.1 Å off the site, and one Ge atom has moved 1.3 Å away from the defect's site, and two Ge have formed a bond of 2.83 Å. At a charge of 0, it has 4 Ge at 2.69 to 2.89 Å, where Si had 4 Ge at 2.40 Å, and lies 1.2 Å off the site, and 2 Ge atoms have moved 0.7 Å away from the defect's site. At a charge of +1, with one unpaired electron and 67% of the atoms' spin on four Ge and one Ca, it has 4 Ge at 2.72 to 2.98 Å and 4 Si at 3.29 Å, where Si had 4 Ge at 2.40 Å, and lies 1.2 Å off the site, and 2 Ge atoms have moved 0.8 Å away from the defect's site.", "These energies put the crystal 14 meV per atom above its competing phases of other formulas, which is within the functional's error, so it is taken as level with them, which narrows the chemical potentials' range or fixes them.", "At a charge of 0 the defect can capture an electron from the conduction-band bottom, which frees 0.55 eV. Its luminescence isn't settled, since in one parabola the forces would account for under half of the relaxation within the cell (as where a bond forms or breaks, or more rarely where one k-point sets the two states' unlike orientations apart in energy). The atoms then move, by 7.7 amu^½ Å in mass-weighted distance. Any error in HSE06's gap passes into these energies.", "These numbers aren't settled, and are only for information. With the Fermi level at the valence-band top, the formation energy came out at 3.74 eV at a charge of +2.", "The supercell's shape and volume were held, and the strain around this Ca reaches its images, so the formation energies may be too high or too low.", "The charge −1 is stable by only 0.09 eV, which is within this method's error, so it may not be stable at all.", "The chemical potentials rest on energies at 0 K in r²SCAN, by our DFT code, of the elements, the host and any competing phases, each relaxed within its symmetry and searched for lower magnetic states in small cells. Those phases were picked from lists of known and predicted crystals by earlier calculations and learned potentials' estimates, so one may have been missed. Unmeasured cells that seem to be only the host with a little of the guest weren't counted."], "on HSE06": ["Our DFT code then relaxed the perfect cell and five of the defect's structures in HSE06, on the same lattice. The perfect cell's atoms hardly moved. The valence-band top is the perfect cell's highest level, moved by HSE06's step from its k-point to the true top, and the gap of 1.1 eV is HSE06's by our DFT code.", "At each structure's end our DFT code searched for a lower electronic state, with the net spin free. The atoms were held in that search, so it can miss a state that is lower only once they have moved. For the states that count it found none more than 0.03 eV lower.", "With r²SCAN, VASP also relaxed the states that are stable or nearly so in a larger supercell, of 128 atoms whose images lie 15.7 Å apart, and corrected them likewise. That changed their energies by +0.50 eV at +2, +0.69 eV at +1, +0.81 eV at 0, +0.43 eV at −1 and +0.24 eV at −2. In that cell they and the perfect crystal were last relaxed with four k-points in place of one, which by itself changed their energies by up to 0.38 eV. HSE06 wasn't run in that cell, and its energies at those charges are given the same changes. A still larger cell might move a level by up to as much again, either way. Any other charge takes the change of the nearest one that was repeated.", "As the Fermi level rises through the gap, the defect's charge goes from +1 to 0, then −1, then −2. (+1/0) lies 0.22 eV above the valence-band top and 0.87 eV below the conduction-band bottom. (0/−1) lies 0.47 eV above the valence-band top and 0.62 eV below the conduction-band bottom. (−1/−2) lies 0.62 eV above the valence-band top and 0.48 eV below the conduction-band bottom.", "Counting from the valence-band top, the study from r²SCAN's energies, in the same gap, has (+1/0) at 0.24 eV; (0/−1) at 0.54 eV; (−1/−2) at 0.72 eV.", "At a charge of −2, it has 4 Ge at 2.77 to 2.83 Å and 3 Si at 3.12 to 3.22 Å, where Si had 4 Ge at 2.40 Å, and lies 1.1 Å off the site, and one Ge atom has moved 1.5 Å away from the defect's site. At a charge of −1, with one unpaired electron and 32% of the atoms' spin on two Ge, it has 4 Ge at 2.72 to 2.86 Å and 2 Si at 3.17 Å, where Si had 4 Ge at 2.40 Å, and lies 1.1 Å off the site, and one Ge atom has moved 1.3 Å away from the defect's site, and two Ge have formed a bond of 2.84 Å. At a charge of 0, it has 4 Ge at 2.70 to 2.89 Å, where Si had 4 Ge at 2.40 Å, and lies 1.1 Å off the site, and 2 Ge atoms have moved 0.7 Å away from the defect's site. At a charge of +1, with one unpaired electron and 61% of the atoms' spin on four Ge and one Ca, it has 4 Ge at 2.73 to 2.96 Å and 4 Si at 3.30 Å, where Si had 4 Ge at 2.40 Å, and lies 1.2 Å off the site, and 2 Ge atoms have moved 0.8 Å away from the defect's site.", "The defect's own relaxation in HSE06 gained 0.02 eV at +2, 0.01 eV at +1, 0.01 eV at 0, 0.01 eV at −1 and 0.00 eV at −2.", "At a charge of −2 the defect can capture a hole from the valence-band top, which frees 0.62 eV. The atoms then move, by 5.1 amu^½ Å in mass-weighted distance, and give 0.25 eV to phonons. By the forces that set off that motion, the phonons' mean energy is 18 meV. Any error in HSE06's gap passes into these energies. This hybrid's light, as it's calculated here, wasn't checked against measurement. In r²SCAN a larger supercell with four k-points makes the relaxation energy 80% lower. With those four the defect's level is a partly filled band, which can hide a real Jahn–Teller distortion, so that cell's value may itself be too low. Neither cell's value is known to be right. This capture's own is the first cell's, so it and the distance, Huang–Rhys factor, barrier and emission that go with it can't be trusted. The zero-phonon line doesn't depend on it.", "The charge −1 is stable by only 0.08 eV, which is within this method's error, so it may not be stable at all."], "on DD-RSH-CAM": ["Our DFT code then relaxed the perfect cell and five of the defect's structures in DD-RSH-CAM, on the same lattice. The perfect cell's atoms hardly moved. The valence-band top is the perfect cell's highest level, moved by DD-RSH-CAM's step from its k-point to the true top, and the gap of 1.0 eV is DD-RSH-CAM's by our DFT code. DD-RSH-CAM's share of exact exchange falls from 100% at short range to 8% at long range, which is the inverse of the crystal's electronic permittivity, and is half way between at 0.4 Å.", "At each structure's end our DFT code searched for a lower electronic state, with the net spin free. The atoms were held in that search, so it can miss a state that is lower only once they have moved. For the states that count it found none more than 0.03 eV lower.", "With r²SCAN, VASP also relaxed the states that are stable or nearly so in a larger supercell, of 128 atoms whose images lie 15.7 Å apart, and corrected them likewise. That changed their energies by +0.50 eV at +2, +0.69 eV at +1, +0.81 eV at 0, +0.43 eV at −1 and +0.24 eV at −2. In that cell they and the perfect crystal were last relaxed with four k-points in place of one, which by itself changed their energies by up to 0.38 eV. DD-RSH-CAM wasn't run in that cell, and its energies at those charges are given the same changes. A still larger cell might move a level by up to as much again, either way. Any other charge takes the change of the nearest one that was repeated.", "As the Fermi level rises through the gap, the defect's charge goes from +1 to 0, then −1, then −2. (+1/0) lies 0.21 eV above the valence-band top and 0.80 eV below the conduction-band bottom. (0/−1) lies 0.44 eV above the valence-band top and 0.57 eV below the conduction-band bottom. (−1/−2) lies 0.59 eV above the valence-band top and 0.42 eV below the conduction-band bottom.", "Counting from the valence-band top, the study from r²SCAN's energies, in HSE06's gap of 1.1 eV, has (+1/0) at 0.24 eV; (0/−1) at 0.54 eV; (−1/−2) at 0.72 eV. That puts (+1/0) 0.85 eV, (0/−1) 0.55 eV and (−1/−2) 0.37 eV below HSE06's conduction-band bottom.", "At a charge of −2, it has 4 Ge at 2.77 to 2.83 Å and 3 Si at 3.09 to 3.20 Å, where Si had 4 Ge at 2.40 Å, and lies 1.2 Å off the site, and one Ge atom has moved 1.5 Å away from the defect's site. At a charge of −1, with one unpaired electron and 30% of the atoms' spin on two Ge, it has 4 Ge at 2.73 to 2.87 Å and 2 Si at 3.15 Å, where Si had 4 Ge at 2.40 Å, and lies 1.2 Å off the site, and one Ge atom has moved 1.3 Å away from the defect's site, and two Ge have formed a bond of 2.83 Å. At a charge of 0, it has 4 Ge at 2.71 to 2.89 Å and 2 Si at 3.31 Å, where Si had 4 Ge at 2.40 Å, and lies 1.2 Å off the site, and 2 Ge atoms have moved 0.7 to 0.8 Å away from the defect's site. At a charge of +1, with one unpaired electron and 59% of the atoms' spin on four Ge and one Ca, it has 4 Ge at 2.74 to 2.96 Å and 4 Si at 3.29 Å, where Si had 4 Ge at 2.40 Å, and lies 1.2 Å off the site, and 2 Ge atoms have moved 0.8 Å away from the defect's site.", "The defect's own relaxation in DD-RSH-CAM gained 0.02 eV at +2, 0.01 eV at +1, 0.02 eV at 0, 0.01 eV at −1 and 0.02 eV at −2.", "At a charge of 0 the defect can capture an electron from the conduction-band bottom, which frees 0.57 eV. Its luminescence isn't settled, since in one parabola the forces would account for under half of the relaxation within the cell (as where a bond forms or breaks, or more rarely where one k-point sets the two states' unlike orientations apart in energy). The atoms then move, by 7.9 amu^½ Å in mass-weighted distance. Any error in DD-RSH-CAM's gap passes into these energies.", "The charges 0 and −1 are stable by 0.12 eV at most, which is within this method's error, so they may not all be stable."]}, "run_times": ["HSE06 single point, with a search for lower states, in our DFT code (54 atoms): 113 s on 8 vCPUs (AMD EPYC).", "HSE06 relaxation, with a search for lower states, in our DFT code (54 atoms): 66 s on 8 vCPUs (AMD EPYC).", "HSE06 band edges of the host in our DFT code (2 atoms): 5 s on 16 vCPUs (AMD EPYC).", "HSE06 relaxation, with a search for lower states, in our DFT code, 5 runs (54 atoms): 15 to 28 s each on one H200.", "DD-RSH-CAM single point, with a search for lower states, in our DFT code (54 atoms): 104 s on 8 vCPUs (AMD EPYC).", "DD-RSH-CAM relaxation, with a search for lower states, in our DFT code, 2 runs (54 atoms): 64 to 445 s each on 8 vCPUs (AMD EPYC, Intel Xeon).", "DD-RSH-CAM band edges of the host in our DFT code (2 atoms): 7 s on 16 vCPUs (AMD EPYC).", "DD-RSH-CAM relaxation, with a search for lower states, in our DFT code, 5 runs (54 atoms): 25 to 33 s each on one H200.", "HSE06 single point, with a search for lower states, in our DFT code (54 atoms): 20 s on one H200.", "DD-RSH-CAM single point, with a search for lower states, in our DFT code (54 atoms): 20 s on one H200.", "HSE06 single point of a reference in our DFT code, 2 runs (1 to 2 atoms): 7 to 12 s each on 8 vCPUs (AMD EPYC).", "r²SCAN single point, with a search for lower states, in our DFT code, 5 runs (54 atoms): 35 to 138 s each on 8 vCPUs (AMD EPYC, Intel Xeon).", "r²SCAN single point of a reference in our DFT code, 2 runs (1 to 2 atoms): 2 to 4 s each on 8 vCPUs (AMD EPYC).", "G₀W₀ of the host in our DFT code (2 atoms): 7 s on 16 vCPUs (AMD EPYC).", "G₀W₀ of a doped supercell in our DFT code, 2 runs (54 atoms): 48 to 71 s each on 16 vCPUs (AMD EPYC, Intel Xeon)."]}